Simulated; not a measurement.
{"formula": "Ti2Ni4Cu3", "space_group": "P-3m1", "property": "optical response and colour of a metal", "method": {"name": "r²SCAN", "program": "dft", "known_error": "In our tests on 21 metals, its reflectance near 633 nm missed the measured one by 4 percentage points in the median, but by 19 to 28 in copper, TiN and AuAl₂, and in an earlier test by 38 in VN."}, "notes": ["The spectrum is that of independent particles, without local fields or spin–orbit coupling. The free electrons' damping isn't calculated, but taken as 0.1 eV. The transitions between bands are smeared by 0.1 eV, and their lifetimes, which would smooth peaks and dips, are left out.", "A reflectance is a flat surface's at normal incidence, and the colour is that of its mirror reflection in daylight. They and ε are means over polarisations. The film is free-standing and has that mean ε, and the sunlight is AM1.5G. The sphere is far smaller than the wavelength, and a value for a range is a mean over photon energy. The dip is the lowest clear local minimum from 390 to 750 nm, and its place is only rough.", "r²SCAN puts the filled d bands of Cu too high, so any transitions from them begin too low, in a true metal by some tenths of an eV.", "The lowest plasmon is taken as the first energy at which ε₁ rises through zero with an ε₂ under 2, or under 5 if that zero is sharp. The strongest peak of energy loss can lie far higher. Over 8 eV ε₁ often grazes zero, so the plasmon can be many eV wide, and another zero could have counted. Its energy hasn't been tested against measurement."], "values": {"unscreened_plasma_energy_of_free_electrons_eV": 3.19, "least_unscreened_plasma_energy_over_polarisations_eV": 2.56, "polarisation_of_plasmon_and_onset": "across c", "lowest_plasmon_eV": 13.98, "interband_onset_eV": null, "reflectance_percent": {"450 nm": 54, "550 nm": 59, "633 nm": 56, "650 nm": 57}, "permittivity_at_633_nm": {"ε1": 2.6, "ε2": 25}, "dip_in_reflectance": {"wavelength_nm": 480, "reflectance_percent": 54}, "interband_ε2": {"0.5 eV": 105, "0.75 eV": 75, "1 eV": 36, "1.25 eV": 29, "1.5 eV": 26, "2 eV": 26, "3 eV": 21, "5 eV": 7.6}, "colour_CIELAB": {"L*": 81, "a*": -2, "b*": 3, "C*": 4}, "sunlight_absorbed_by_an_opaque_piece_percent": 39, "daylight_through_a_10_nm_film_percent": 17, "width_of_hyperbolic_range_eV": 0.0, "absorption_of_a_small_sphere_in_water_um2_per_um3": {"400 to 700 nm": 11, "700 to 1350 nm": 4.8}, "mean_interband_ε2_from_800_to_2500_nm": 51}, "structure": {"cell": {"a": 4.039, "c": 7.524}, "sites": [["Ti", "2d", "1/3", "2/3", 0.2202], ["Ni", "2c", 0, 0, 0.3326], ["Ni", "2d", "1/3", "2/3", 0.89], ["Cu", "1a", 0, 0, 0], ["Cu", "2d", "1/3", "2/3", 0.5592]], "relaxed_in": "r²SCAN", "starting_structure": "a calculated one from the Alexandria database"}, "ground_state": {"method": "r²SCAN", "program": "dft", "energy_above_hull_meV_per_atom": 81, "magnetic_order": "none"}, "notes_on_the_results": {"notes": ["The free electrons' plasma energy is 3.19 eV (3.5 across c and 2.6 along c). The plasmon is given for light polarised across c, where the crystal conducts best. That polarisation's ε₁ first rises through zero at 1.35 eV, but with an ε₂ of 26 that is too damped to count as a plasmon. The lowest zero that is sharp, or has little loss, is the plasmon at 13.98 eV. By axis, the lowest plasmons are: none under 8 eV (a zero at 1.35 eV is too damped) across c and 7.15 eV (a zero at 0.21 eV is too damped) along c.", "For light polarised across c, the ε₂ of the transitions between bands is already over 1 at 0.3 eV, the lowest energy that is looked at, so no onset is given. A clear window, in which it stays under 1 just above the plasmon, is looked for only where the plasmon lies under 5 eV.", "At 633 nm, depending on the polarisation, it reflects 58% across c and 52% along c, a contrast of 5 points by the unrounded values.", "The absorption of a small sphere of it in water has no strong, clear peak between 0.5 and 5 eV, but rises to 69 μm² per μm³ by 5 eV. The sphere's plasmon needs ε₁ near −3.5 and a small ε₂.", "From 2.60 eV to 3.09 eV, ε₁ is negative for one polarisation and positive for another, and that is the widest of several such stretches. But to count as hyperbolic it has to be larger in size than ε₂ in both, and no such range is 0.05 eV wide. Within that stretch it comes nearest at 3.04 eV, where ε is 1.0 + 23i across c and −4.3 + 18i along c."]}, "run_times": {"this_property": ["r²SCAN single point with independent-particle optics (9 atoms, 726 k-points, 142 bands, k·p interpolation between the k-points): 3.1 min on 4 vCPUs (Intel Xeon)."]}}